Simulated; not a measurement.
{"formula": "C15H14Cl2", "space_group": "P-1", "property": "relaxed structure and formation energy", "method": {"name": "r²SCAN+rVV10", "program": "dft", "known_error": "On molecular and organic crystals with hydrogen in our tests, none with a Hubbard U, it put 14 formation energies 0.1 eV per atom below their measured enthalpies, and made volumes 5% too small, on average. Its competing phases and elements may have used any of our builds. Put on one zero, their energies agreed within 0.13 meV per atom in nine of ten, but about one magnetic run in fifty ended in another state."}, "notes": ["The hull is built from a list of measured and predicted phases of these elements, in the same method. Most of those were relaxed by a learned potential and then loosely by DFT, which in a few left the potential's cell as it was.", "The formation energy leaves out zero-point energy, which matters with so much hydrogen.", "The cohesive energy is relative to free atoms, and not to free molecules.", "An organic compound can lie far above the hull and still keep, since its bonds change only over high barriers.", "The groups are judged by their atoms' distances, and leave out bonds to metals.", "A label such as C1 counts that element's sites, in the structure's order.", "The formation energy is relative to graphite, H₂ molecules and Cl₂ molecules.", "Our list of phases has no other structure of this formula, so none was compared.", "In a crystal of molecules, the gap in r²SCAN+rVV10 was typically 35 to 45% narrower than by G₀W₀ in our tests."], "values": {"formation_energy_eV_per_atom": 0.051, "energy_above_hull_meV_per_atom": 257, "cohesive_energy_eV_per_atom": 4.82, "band_gap_eV": 3.71, "gap_is_direct": true, "least_direct_gap_eV": 3.71, "density_g_per_cm3": 1.4, "volume_Å3_per_atom": 10.13, "magnetic_order": "none", "covalent_groups_of_non_metals_per_formula_unit": {"C15H14Cl2": 1}, "dimensions_of_bonding": 0, "is_polar": false, "nearest_neighbours_Å": {"C–H": 1.08, "C–C": 1.21, "C–Cl": 1.81}, "neighbours": {"C1, C6 and C11": "2 H at 1.09 Å (113° apart) and 2 C at 1.55 to 1.56 Å (C–C–C 74°)", "C2 and C4": "2 C (1 at 1.21 and 1 at 1.42 to 1.43 Å) (175 to 176° apart)", "C3 and C10": "5 C (4 at 1.43 to 1.56 and 1 at 1.87 Å)", "C5, C9, C13, C14 and C15": "1 H at 1.08 to 1.09 Å and 2 C at 1.38 to 1.41 Å (C–C–C 120°)", "C7": "3 H at 1.09 Å and 1 C at 1.51 Å", "C8": "3 C (1 at 1.40, 1 at 1.41 and 1 at 1.42 Å)", "C12": "2 C at 1.50 and 1.51 Å (114° apart) and 2 Cl at 1.81 Å", "H1, H2, H3, H4, H5, H6, H7, H8, H9, H10, H11, H12, H13 and H14": "1 C at 1.08 to 1.09 Å", "Cl1 and Cl2": "1 C at 1.81 Å"}, "lowest_mixture_of_other_formulas": [{"formula": "CH4", "space_group": "I-43m", "share_of_atoms": 0.484, "formation_energy_eV_per_atom": -0.258, "structure_is_from": "the Materials Project"}, {"formula": "C", "share_of_atoms": 0.387}, {"formula": "HCl", "space_group": "Cmc2_1", "share_of_atoms": 0.129, "formation_energy_eV_per_atom": -0.632, "structure_is_from": "the Materials Project"}], "energy_above_that_mixture_meV_per_atom": 257}, "structure": {"cell": {"a": 5.96, "b": 10.107, "c": 11.05, "alpha": 101.49, "beta": 97.78, "gamma": 101.66}, "sites": [["C", "2i", 0.0049, 0.2393, 0.2556], ["C", "2i", 0.0093, 0.7737, 0.5045], ["C", "2i", 0.1003, 0.2745, 0.4001], ["C", "2i", 0.1053, 0.8046, 0.4207], ["C", "2i", 0.1168, 0.8453, 0.2086], ["C", "2i", 0.1661, 0.4299, 0.3932], ["C", "2i", 0.1887, 0.4776, 0.1105], ["C", "2i", 0.2306, 0.8468, 0.3292], ["C", "2i", 0.2438, 0.8946, 0.1238], ["C", "2i", 0.2423, 0.3468, 0.2789], ["C", "2i", 0.343, 0.2625, 0.3663], ["C", "2i", 0.3476, 0.4096, 0.1818], ["C", "2i", 0.4011, 0.0572, 0.7252], ["C", "2i", 0.4742, 0.8931, 0.3599], ["C", "2i", 0.4845, 0.9455, 0.1573], ["H", "2i", 0.0018, 0.1345, 0.2045], ["H", "2i", 0.0208, 0.4775, 0.3734], ["H", "2i", 0.0704, 0.1946, 0.8173], ["H", "2i", 0.0305, 0.3995, 0.0621], ["H", "2i", 0.1515, 0.7259, 0.7731], ["H", "2i", 0.1533, 0.8939, 0.0315], ["H", "2i", 0.1424, 0.5595, 0.1758], ["H", "2i", 0.214, 0.0193, 0.6982], ["H", "2i", 0.2742, 0.5224, 0.042], ["H", "2i", 0.3052, 0.4965, 0.4674], ["H", "2i", 0.3562, 0.1587, 0.3212], ["H", "2i", 0.4169, 0.0129, 0.9077], ["H", "2i", 0.4361, 0.1086, 0.5486], ["H", "2i", 0.4944, 0.3178, 0.4386], ["Cl", "2i", 0.3863, 0.4622, 0.7409], ["Cl", "2i", 0.422, 0.275, 0.0702]], "relaxed_in": "r²SCAN+rVV10", "before_relaxation": {"source": "a measured one from the Crystallography Open Database", "space_group": "P-1", "cell": {"a": 6.101, "b": 10.232, "c": 11.162, "alpha": 100.94, "beta": 97.82, "gamma": 102.14}, "sites": [["C", "2i", 0.007, 0.2416, 0.2556], ["C", "2i", 0.0119, 0.7718, 0.5063], ["C", "2i", 0.0982, 0.2768, 0.3979], ["C", "2i", 0.1042, 0.8029, 0.4246], ["C", "2i", 0.1119, 0.8428, 0.2131], ["C", "2i", 0.1627, 0.4299, 0.3891], ["C", "2i", 0.1962, 0.4793, 0.1105], ["C", "2i", 0.2267, 0.8455, 0.3315], ["C", "2i", 0.234, 0.8897, 0.1279], ["C", "2i", 0.2397, 0.3481, 0.2776], ["C", "2i", 0.3352, 0.2653, 0.366], ["C", "2i", 0.3468, 0.4095, 0.1815], ["C", "2i", 0.4178, 0.0617, 0.7268], ["C", "2i", 0.4628, 0.891, 0.359], ["C", "2i", 0.4677, 0.9389, 0.1578], ["H", "2i", 0.0018, 0.1474, 0.2107], ["H", "2i", 0.0338, 0.4714, 0.3686], ["H", "2i", 0.049, 0.1911, 0.8084], ["H", "2i", 0.0552, 0.4122, 0.0667], ["H", "2i", 0.13, 0.7266, 0.7715], ["H", "2i", 0.1561, 0.8881, 0.0477], ["H", "2i", 0.1593, 0.5528, 0.1684], ["H", "2i", 0.2566, 0.0295, 0.7066], ["H", "2i", 0.2764, 0.5184, 0.0503], ["H", "2i", 0.2861, 0.4917, 0.4551], ["H", "2i", 0.3469, 0.1724, 0.3266], ["H", "2i", 0.4503, 0.0269, 0.9008], ["H", "2i", 0.4573, 0.1105, 0.5623], ["H", "2i", 0.4695, 0.3165, 0.4305], ["Cl", "2i", 0.3907, 0.4677, 0.7429], ["Cl", "2i", 0.4163, 0.2765, 0.0735]]}}, "measured": ["Measured at 120 K: a = 6.101 Å, b = 10.232 Å, c = 11.162 Å, α = 100.94°, β = 97.82° and γ = 102.14° (Kaleta et al., Organometallics, 2015; COD 4087358). The relaxed volume is 4.5% smaller. In the measured cell, the relaxed fractional coordinates put every atom but H within 0.12 Å of its measured place, and every H within 0.26 Å. A measured place of H is often rough, above all where it was found with X-rays, which hardly see H and put it too near the atom that it is bonded to."], "notes_on_the_results": {"notes": ["DFT reaches this structure both by itself and after a learned potential has taken the relaxation's first steps. No distortion of lower symmetry was looked for, except any that an order of spins or orbitals brings, so the crystal may be unstable against one.", "The strongest bonds, judged by their lengths, form separate C₁₅H₁₄Cl₂ groups, and the shortest contact between those is H–H at 2.00 Å. Between atoms other than H it is C–Cl at 3.20 Å.", "No moments survive from a start with parallel spins.", "The band gap is direct, at Γ. The conduction bands are as low at the zone-boundary point k = (0.5, 0, −0.5), to within 0.01 eV. Here k is in the reciprocal axes of the conventional cell."]}, "run_times": {"relaxation_and_ground_state": ["The learned potential PET-MAD, first guess at the structure, which DFT may not use (62 atoms): 24 s on 4 vCPUs (Intel Xeon).", "r²SCAN+rVV10 single point, 2 runs (62 atoms, 16 k-points, spin-polarised): 14 to 15 s each on 16 vCPUs (AMD EPYC).", "r²SCAN+rVV10 relaxation, 4 runs (62 atoms): from 18 s (12 k-points, 8 steps) to 40 s (16 k-points, 16 steps) on 16 vCPUs (AMD EPYC), summing to 1.7 min.", "r²SCAN+rVV10 single point with band energies, 2 runs (62 atoms, 16 k-points): 17 s (bands at 30 k-points) and 25 s (bands at 80 k-points) on 16 vCPUs (AMD EPYC).", "Together these used 48 vCPU-minutes."]}}